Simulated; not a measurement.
{"formula": "CaPt2Al3", "space_group": "P6/mmm", "property": "optical response and colour of a metal", "method": {"name": "r²SCAN", "program": "dft", "known_error": "In our tests on 21 metals, its reflectance near 633 nm missed the measured one by 4 percentage points in the median, but by 19 to 28 in copper, TiN and AuAl₂, and in an earlier test by 38 in VN."}, "notes": ["The spectrum is that of independent particles, without local fields or spin–orbit coupling. The free electrons' damping isn't calculated, but taken as 0.1 eV. The transitions between bands are smeared by 0.1 eV, and their lifetimes, which would smooth peaks and dips, are left out.", "A reflectance is a flat surface's at normal incidence, and the colour is that of its mirror reflection in daylight. They and ε are means over polarisations. The film is free-standing and has that mean ε, and the sunlight is AM1.5G. The sphere is far smaller than the wavelength, and a value for a range is a mean over photon energy.", "The lowest plasmon is taken as the first energy at which ε₁ rises through zero with an ε₂ under 2, or under 5 if that zero is sharp. The strongest peak of energy loss can lie far higher. Over 8 eV ε₁ often grazes zero, so the plasmon can be many eV wide, and another zero could have counted. Its energy hasn't been tested against measurement."], "structure": {"cell": {"a": 9.417, "c": 4.175}, "sites": [["Ca", "1a", 0, 0, 0], ["Ca", "2d", "1/3", "2/3", 0.5], ["Pt", "6l", 0.1842, 0.3684, 0], ["Al", "3f", 0.5, 0, 0], ["Al", "6k", 0.3031, 0, 0.5]], "relaxed_in": "r²SCAN", "starting_structure": "a guess, made by putting other elements into another crystal's structure, and relaxing or resizing it with learned potentials"}, "values": {"unscreened_plasma_energy_of_free_electrons_eV": 4.59, "least_unscreened_plasma_energy_over_polarisations_eV": 3.57, "polarisation_of_plasmon_and_onset": "along c", "lowest_plasmon_eV": 15.65, "interband_onset_eV": null, "reflectance_percent": {"450 nm": 52, "550 nm": 68, "633 nm": 77, "650 nm": 78}, "permittivity_at_633_nm": {"ε1": -14, "ε2": 9.8}, "interband_ε2": {"0.5 eV": 118, "0.75 eV": 76, "1 eV": 43, "1.25 eV": 29, "1.5 eV": 22, "2 eV": 9.0, "3 eV": 6.8, "5 eV": 6.2}, "plasmonic_quality_−ε1/ε2_at_633_nm": 1.5, "colour_CIELAB": {"L*": 86, "a*": 2, "b*": 14, "C*": 15}, "sunlight_absorbed_by_an_opaque_piece_percent": 28, "daylight_through_a_10_nm_film_percent": 41, "width_of_hyperbolic_range_eV": 0.0, "absorption_of_a_small_sphere_in_water_um2_per_um3": {"400 to 700 nm": 29, "700 to 1350 nm": 3.0}, "mean_interband_ε2_from_800_to_2500_nm": 52}, "ground_state": {"method": "r²SCAN", "program": "dft", "energy_above_hull_meV_per_atom": 23, "magnetic_order": "none"}, "notes_on_the_results": {"notes": ["The free electrons' plasma energy is 4.59 eV (3.6 across c and 6.1 along c). The plasmon is given for light polarised along c, where the crystal conducts best. That polarisation's ε₁ first rises through zero at 4.27 eV, but with an ε₂ of 5.1 that is too damped to count as a plasmon. The lowest zero that is sharp, or has little loss, is the plasmon at 15.65 eV.", "For light polarised along c, the ε₂ of the transitions between bands is already over 1 at 0.3 eV, the lowest energy that is looked at, so no onset is given. A clear window, in which it stays under 1 just above the plasmon, is looked for only where the plasmon lies under 5 eV.", "At 633 nm, depending on the polarisation, it reflects 74% across c and 82% along c, a contrast of 8 points.", "The absorption of a small sphere of it in water has no strong, clear peak between 0.5 and 5 eV, but rises to 65 μm² per μm³ by 5 eV. The sphere's plasmon needs ε₁ near −3.5 and a small ε₂.", "From 4.89 eV to 5.30 eV, ε₁ is negative for one polarisation and positive for another, and that is the widest of several such stretches. But to count as hyperbolic it has to be larger in size than ε₂ in both, and no such range is 0.05 eV wide. Within that stretch it comes nearest at 5.15 eV, where ε is −0.38 + 5.9i across c and 0.42 + 6.8i along c."]}, "run_times": {"this_property": ["r²SCAN single point with independent-particle optics (18 atoms, 275 k-points, 224 bands, k·p interpolation between the k-points): 5.5 min on 4 vCPUs (Intel Xeon)."]}}